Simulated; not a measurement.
{"formula": "Ag2SO3", "space_group": "P2_1/c", "property": "refractive index and optical absorption", "method": {"name": "r²SCAN by independent particles, moved to HSE06's gap, without excitons, local fields, phonons or spin–orbit coupling", "program": "dft", "known_error": "In our tests on 54 crystals with direct gaps over 1.2 eV, it missed the refractive index measured below the gap by 3% on average, while Abbe numbers were about a quarter too high, and absorption near the edge was often only half the measured."}, "notes": ["Local fields, which are strong in a molecule or a molecular ion, would lower the index most along its bonds, and can halve the birefringence.", "The onsets share the error of HSE06's gap. In our tests on 80 compounds of Cu or Ag, HSE06 missed the measured gap by 0.35 eV on average, and was usually too narrow.", "Coordinates of k are in the reciprocal axes of the conventional cell.", "The remaining notes are on the crystal's structure and ground state.", "r²SCAN puts Cu's and Ag's filled d levels too high, so such a compound's gap is typically 0.8 to 1.5 eV too narrow, and can close."], "structure": {"cell": {"a": 4.603, "b": 8.01, "c": 10.276, "beta": 111.88}, "sites": [["Ag", "4e", 0.069, 0.0217, 0.2027], ["Ag", "4e", 0.3652, 0.1129, 0.5641], ["S", "4e", 0.313, 0.7076, 0.6201], ["O", "4e", 0.1644, 0.6238, 0.1281], ["O", "4e", 0.3086, 0.6944, 0.4721], ["O", "4e", 0.3462, 0.2196, 0.784]], "relaxed_in": "r²SCAN", "starting_structure": "a measured one from the Crystallography Open Database"}, "values": {"refractive_index_at_long_wavelengths": 2.04, "electronic_permittivity": 4.14, "refractive_index_at_589_nm": 2.11, "refractive_index_at_589_nm_by_polarisation": {"nearly perpendicular to the bc plane": 2.03, "at 3° from c": 2.14, "along b": 2.16}, "birefringence_at_long_wavelengths": 0.09, "birefringence_at_589_nm": 0.128, "abbe_number": 17, "onset_of_direct_absorption_at_1_per_μm_eV": 3.55, "onset_above_band_gap_eV": 0.04, "onset_of_direct_absorption_at_10_per_μm_eV": 3.88, "direct_absorption_at_589_nm_per_μm": 0, "efficiency_of_an_ideal_solar_cell_0.5_μm_thick_by_direct_absorption_percent": 1.0}, "ground_state": {"method": "r²SCAN", "program": "dft", "energy_above_hull_meV_per_atom": 97, "magnetic_order": "none"}, "notes_on_the_results": {"notes": ["Every transition is moved up by 0.97 eV, which makes the least direct gap 3.54 eV, as in HSE06. The band gap in HSE06 is 3.51 eV, and without phonons nothing is absorbed between the two.", "The transition across r²SCAN's least direct gap, at a point near k = (0.18, 0, −0.08), is weak: its Kane energy 2|p|²/m is 0.21 eV, as a mean over polarisations. The first transition at that point whose mean Kane energy is 1 eV or more lies 1.23 eV higher.", "Some polarisation reaches 1 per μm at 3.54 eV, and at 3.88 eV all of them do, a spread of 0.33 eV. The first polarisation lies at 19° from c and the last at 47° from a, 84° apart.", "Up to 11 eV, the mean ε₂, smoothed, has peaks of 3.5 at 4.1 eV and 3.7 at 8.2 eV."]}, "run_times": {"this_property": ["HSE06 single point with band energies (24 atoms, 45 k-points, bands at 10 k-points): 1.7 min on 16 vCPUs (Intel Xeon).", "r²SCAN single point with independent-particle optics, 2 runs (24 atoms, 54 k-points): 37 s (1 k-point for the optics, 39 empty bands) and 17 min (75 empty bands) on 4 vCPUs (Intel Xeon).", "Together these used 99 vCPU-minutes."]}}